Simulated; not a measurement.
{"formula": "Mg3CrH8", "space_group": "P2_12_12_1", "property": "electric field gradients and quadrupole couplings", "method": {"name": "r²SCAN", "program": "dft", "known_error": "In our tests on 74 crystals, 83 quadrupole couplings of various elements lay typically 10% from the measured ones, and within 25% four times in five, though small ones can be far off."}, "notes": ["The gradients are for atoms at rest. Vzz is the tensor's principal value of largest size. A coupling is the size of eQVzz/h, for the isotope's tabulated quadrupole moment Q (Stone, IAEA, INDC(NDS)-0833, 2021). A site's number counts its element's sites in the structure's order.", "Our tests had no ²H.", "The remaining notes are on the crystal's structure and ground state.", "The gap in r²SCAN is typically 20 to 30% too narrow, by our tests."], "caution": "Some of these results are doubtful; see the notes after them.", "values": {"sites": {"Mg1": {"Vzz_1e21_V_per_m2": 1.79, "asymmetry": 0.82, "Vzz_axis": "at 79° to the line to its nearest atom, an H", "isotope": "25Mg", "quadrupole_coupling_size_MHz": 8.6, "highest_NQR_line_MHz": 2.34}, "Mg2": {"Vzz_1e21_V_per_m2": 1.12, "asymmetry": 0.79, "Vzz_axis": "at 34° to the line to its nearest atom, an H", "isotope": "25Mg", "quadrupole_coupling_size_MHz": 5.39, "highest_NQR_line_MHz": 1.48}, "Mg3": {"Vzz_1e21_V_per_m2": 1.44, "asymmetry": 0.35, "Vzz_axis": "at 47° to the line to its nearest atom, an H", "isotope": "25Mg", "quadrupole_coupling_size_MHz": 6.94, "highest_NQR_line_MHz": 2.04}, "Cr": {"Vzz_1e21_V_per_m2": -8.31, "asymmetry": 0.38, "isotope": "53Cr", "quadrupole_coupling_size_MHz": 30.1, "highest_NQR_line_MHz": 15.4}, "H1": {"Vzz_1e21_V_per_m2": 0.7, "asymmetry": 0.55, "isotope": "2H", "quadrupole_coupling_size_MHz": 0.049, "highest_NQR_line_MHz": 0.043}, "H2": {"Vzz_1e21_V_per_m2": 0.75, "asymmetry": 0.12, "isotope": "2H", "quadrupole_coupling_size_MHz": 0.052, "highest_NQR_line_MHz": 0.04}, "H3": {"Vzz_1e21_V_per_m2": 0.65, "asymmetry": 0.48, "isotope": "2H", "quadrupole_coupling_size_MHz": 0.045, "highest_NQR_line_MHz": 0.039}, "H4": {"Vzz_1e21_V_per_m2": 0.82, "asymmetry": 0.05, "isotope": "2H", "quadrupole_coupling_size_MHz": 0.056, "highest_NQR_line_MHz": 0.043}, "H5": {"Vzz_1e21_V_per_m2": 0.74, "asymmetry": 0.38, "isotope": "2H", "quadrupole_coupling_size_MHz": 0.051, "highest_NQR_line_MHz": 0.043}, "H6": {"Vzz_1e21_V_per_m2": 0.69, "asymmetry": 0.4, "isotope": "2H", "quadrupole_coupling_size_MHz": 0.048, "highest_NQR_line_MHz": 0.041}, "H7": {"Vzz_1e21_V_per_m2": 0.71, "asymmetry": 0.38, "isotope": "2H", "quadrupole_coupling_size_MHz": 0.049, "highest_NQR_line_MHz": 0.042}, "H8": {"Vzz_1e21_V_per_m2": -0.4, "asymmetry": 0.71, "isotope": "2H", "quadrupole_coupling_size_MHz": 0.028, "highest_NQR_line_MHz": 0.026}}}, "structure": {"cell": {"a": 4.754, "b": 8.504, "c": 9.53}, "sites": [["Mg", "4a", 0.1761, 0.1166, 0.0425], ["Mg", "4a", 0.2524, 0.4225, 0.1954], ["Mg", "4a", 0.2547, 0.7632, 0.1121], ["Cr", "4a", 0.2385, 0.096, 0.3264], ["H", "4a", 0.0011, 0.4247, 0.56], ["H", "4a", 0.0242, 0.0885, 0.4627], ["H", "4a", 0.0459, 0.6189, 0.2749], ["H", "4a", 0.0498, 0.792, 0.7329], ["H", "4a", 0.1134, 0.0118, 0.6981], ["H", "4a", 0.1622, 0.9078, 0.3508], ["H", "4a", 0.1891, 0.2813, 0.3788], ["H", "4a", 0.2116, 0.6753, 0.5122]], "relaxed_in": "r²SCAN", "starting_structure": "a calculated one from the Open Quantum Materials Database"}, "ground_state": {"method": "r²SCAN", "program": "dft", "energy_above_hull_meV_per_atom": 0, "magnetic_order": "none"}, "notes_on_the_results": {"notes": ["Where the asymmetry is near 1, Vzz's sign and axis say little."]}, "run_times": {"this_property": ["r²SCAN single point with electric field gradients (48 atoms, 108 k-points): 16 s on 16 vCPUs (Intel Xeon)."]}}